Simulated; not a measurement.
{"formula": "CsBa2Ta3O10", "space_group": "P4/mmm", "property": "point defect", "of": {"defect": "Cs vacancy"}, "method": {"name": "r²SCAN supercell at one k-point, searched from several starting structures in PBEsol, corrected for its size, and set against HSE06's band edges", "program": "VASP 6.6.1, with our DFT code for the band edges and the permittivity, and pydefect 0.10.1 for the correction"}, "notes": ["Charges from +3 to −1 were calculated, in a supercell of 128 atoms whose images lie 11.2 Å apart. There, at one mean-value k-point, away from Γ, VASP relaxed 16 defect structures with PBEsol, and then, with r²SCAN, the best at each charge that the defect held. A relaxation stops, often at its first step in the second functional, once it is predicted to gain under 4 meV more in the first or 8 meV in the second, and that gain is counted. One that runs out of steps may have up to 50 meV left. The size correction (after Kumagai and Oba) uses a static permittivity of 15 to 35 by axis.", "Only the nearest neighbours are listed, so longer bonds may be left out.", "The remaining notes are on the crystal's structure and ground state.", "The gap in r²SCAN is typically 20 to 30% too narrow, by our tests."], "caution": "Some of these results are doubtful; see the notes after them.", "values": {"stable_charges": null, "transition_levels": null, "formation_energy_with_fermi_level_at_valence_band_top_eV": null, "formation_energy_with_fermi_level_in_mid_gap_eV": null}, "structure": {"cell": {"a": 3.963, "c": 15.901}, "sites": [["Cs", "1a", 0, 0, 0], ["Ba", "2g", 0, 0, 0.3566], ["Ta", "1d", 0.5, 0.5, 0.5], ["Ta", "2h", 0.5, 0.5, 0.2109], ["O", "2e", 0, 0.5, 0.5], ["O", "2h", 0.5, 0.5, 0.1001], ["O", "2h", 0.5, 0.5, 0.376], ["O", "4i", 0, 0.5, 0.2357]], "relaxed_in": "r²SCAN", "starting_structure": "a calculated one, made by putting other elements into a structure from the Materials Project or the Crystallography Open Database and relaxing it with the learned potential PET-OMat"}, "ground_state": {"method": "r²SCAN", "program": "our DFT code", "energy_above_hull_meV_per_atom": 0, "magnetic_order": "none"}, "notes_on_the_results": {"notes": ["The band edges are HSE06's, by our DFT code, 3.4 eV apart. Aligned by the mean electrostatic potential, HSE06's valence-band top lies 0.73 eV below r²SCAN's, and its conduction-band bottom 0.22 eV above r²SCAN's, whose gap is 2.43 eV with the supercell's settings. These values leave out spin–orbit coupling, which hardly changes the ground state's gap. Unless it is said below, a deep level stays put while those edges move, so its depth changes by that edge's shift.", "The defect's levels aren't settled, since at a charge of +3 a run didn't finish or didn't settle.", "The study goes on without counting those runs of the defect, so none of the numbers below is settled. That leaves no calculated state at a charge of +3, though one there may be stable. It may lie far lower, so any formation energy below may be far too high, and any charge beyond those that were calculated is a guess. As the Fermi level rises through the gap, the defect's charge goes from +2 to −1. (+2/−1) lies 0.72 eV above the valence-band top and 2.66 eV below the conduction-band bottom. It takes more than one electron at once (negative U), and there the charge +1 lies 1.21 eV higher and 0 lies 0.11 eV higher with its hole self-trapped (and its self-interaction taken out). A missing state could only deepen the acceptor level.", "At a charge of −1, its 8 nearest O (at first 3.22 Å away) move about 0.1 Å outwards. At a charge of +2, with one unpaired electron and 95% of the atoms' spin on two O, one O atom nearby moves 2.7 Å, and then has 1 O at 1.35 Å.", "Formation energy, not settled: 2.18 eV with the Fermi level in mid-gap (1.72 eV at the valence-band top and 0.49 eV at the conduction-band bottom), under the conditions of growth that favour the defect most, with a chemical potential, counted from the element at 0 K, of −2.47 eV for Cs, in equilibrium with O₂ gas at 1000 K and 1 bar, solid Ba₅Ta₄O₁₅ from the Materials Project and solid BaTa₂O₆ (structure by analogy). Under the conditions that favour it least, it costs 1.93 eV more.", "At a charge of 0 the defect can capture an electron from the conduction-band bottom, which frees 2.78 eV. Its luminescence isn't settled, since its levels aren't, so these numbers are only for information. The atoms then move, by 4.8 amu^½ Å in mass-weighted distance, and give 1.54 eV to phonons, so the emission peaks at 1.23 eV. Of that relaxation, 0.30 eV is the correction for the cell's size, mostly for the ions' polarisation beyond it. The motion and its forces are only those within the cell. By the forces that set off that motion, the phonons' mean energy is 62 meV, and so the Huang–Rhys factor is 25. That makes the band 0.73 eV wide at half its height in the cold, and 0.80 eV at 300 K. The two states' parabolas cross 0.25 eV up, which is the classical barrier to capture without light. Any error in HSE06's gap passes into these energies. This capture is at the level (0/−1), 0.60 eV above the valence-band top and 2.78 eV below the conduction-band bottom. That isn't among the levels above, since the state at a charge of 0 misses being stable by 0.11 eV where it comes nearest. In that state the hole traps itself. 72% of its orbital is on one O, with 19% in all on two more O nearby. The first O's bond to Ta, of 1.76 Å, lengthens by 0.16 Å, and its 3 bonds to Cs, of 3.08 to 3.14 Å, lengthen by between 0.05 and 0.19 Å."], "on_the_method": {"known_error": "This sort of defect wasn't checked systematically, but donors' levels deeper than 0.1 eV were 0.4 eV from measured ones on average, and anion vacancies' 0.6 eV; formation energies were 0.5 eV off for Schottky and Frenkel pairs, nearly all in halides, and a like calculation of neutral oxygen vacancies was 0.8 eV off."}}, "run_times": {"this_property": ["Our DFT code, HSE06 single point with band energies (16 atoms, 36 k-points, bands at 3 k-points): 77 s on 16 vCPUs (Intel Xeon).", "Our DFT code, r²SCAN single point with band energies (16 atoms, 98 k-points, bands at 4 k-points): 19 s on 4 vCPUs (Intel Xeon).", "Our DFT code, r²SCAN DFPT Γ-point phonons, permittivity and Born charges with their ground state (16 atoms, 64 k-points, further k-points of its own for the field's response): 50 s on 16 vCPUs (Intel Xeon).", "pydefect, finite-size charge corrections, 19 runs: 2 to 4 s each on 4 vCPUs, summing to 52 s.", "Its runs, timed or not, include those on the perfect crystal, and any on an element, but not those behind its hull of competing phases."]}}